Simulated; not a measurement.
{"fragment": "Mo((CH3)3CN)2(N(CH3)2)2", "formula": "MoC12H30N4", "face": "Mo₃Si(110)", "about": "Part of a network of reactions for the thermal atomic layer deposition of Mo3Si on itself. The slab was cut from the crystal at rev-vdW-DF2's lattice (a = 4.891 Å), and is 6.7 Å thick, with its lowest 44% of atoms held and Si outermost. In rev-vdW-DF2 it had the lowest surface energy of 15 endings of 5 low-index faces that aren't polar, each in its smallest cell, at chemical potentials midway between those of the film's equilibria with its two neighbouring solids. In rev-vdW-DF2's tests of this slab with Cl, CO and an adatom, a finer k-mesh than the energies' moved an energy of adsorption by up to 0.008 eV (0.5%), a wider cell (where the site was the same) by 0.005 eV (0.3%), and more held layers by 0.05 eV (3.1%), where the percentages are of those energies' mean size.", "method": "Plane-wave PAW DFT. rev-vdW-DF2 made the structures and vibrations, from starts that learned potentials proposed, and r²SCAN+rVV10, optB88-vdW and RPBE are single points on those structures. optB88-vdW is close kin to rev-vdW-DF2, so their agreement shows little, and RPBE has no dispersion, so it binds large fragments too weakly. A star marks what is adsorbed. Each fragment is alone in its cell on a clean face, where a film that grows is crowded and rough. Energies are electronic, with no zero-point energy unless they say so. The slab is Mo72Si36, with its lowest 48 atoms held, in a cell of 2.03 nm² by 27.5 Å, with a dipole correction. Its k-mesh is 2×2 shifted for structures and 2×2 shifted for energies, which are extrapolated from a Gaussian smearing of 0.2 eV. Each energy had a search for lower electronic states. rev-vdW-DF2's also tested for a magnet, and the other methods have spin only where it found one. Free molecules and solids were relaxed in rev-vdW-DF2 too, in cells and meshes of their own, and each method has one cutoff for them and the slab. Atoms count as bonded within 1.22 times the sum of their covalent radii plus 0.1 Å, and hollows of different stacking aren't told apart. Wavenumbers are with the slab held still, so by the reduced mass the stretch of a bond to one of its atoms is too low, by up to about half where that atom is much the lighter.", "search": "The learned potential PET-MAD relaxed 64 starts, which were made by bringing the free molecule down onto the face, and as that could put its centre on the slab, 48 more that were docked. It then tried 32 changes to the lowest. Another learned potential relaxed 96 more starts. DFT relaxed 5 of the proposed structures. Its state came from none of those searches' starts, but from a second search or a saddle's descent.", "known_errors": ["Against 9 binding energies of H, O and small molecules on Ru, Rh and Ir, derived from measurements, the mean absolute error was 0.33 eV (29% of the mean size) in rev-vdW-DF2, 0.49 (43%) in r²SCAN+rVV10, 0.33 (29%) in optB88-vdW and 0.29 (25%) in RPBE. In rev-vdW-DF2, all of them were too strong. RPBE's error is mostly that of NH₃ and two alkanes, which it binds too weakly or not at all. In rev-vdW-DF2, 7 differences between them of over 0.2 eV (0.61 on average) were 25% off, and 100% had the right sign. So rev-vdW-DF2 missed our pass mark (0.2 eV and 25%, with differences under 50% off and 85% right in sign). Trends between faces are barely tested. No measured case had a halogen, a precursor or a large ligand, or was on Mo or a compound.", "In all 26 whole reactions that were checked against tabulated enthalpies (of metal halides, carbonyls and RuO₄), all four methods put the way from the gaseous precursor to the film too far uphill, by a mean 1.6 to 1.9 eV a molecule (47% to 57% of the mean size). Their spread doesn't show this error, and how it's shared among the steps is unknown.", "A random 75 early fragments were searched again, about three times as hard and from another seed. In rev-vdW-DF2 that found a state over 0.1 eV lower (3% of a mean formation energy) in 6 of them, by at most 0.8 eV. The larger ones among them had had about 50 to 65 starts on PET-MAD, where later ones have 112."], "adsorption_energy_eV": {"reaction": "Mo((CH3)3CN)2(N(CH3)2)2(g) → Mo((CH3)3CN)2(N(CH3)2)2*", "rev-vdW-DF2": -3.22, "r²SCAN+rVV10": -3.54, "optB88-vdW": -3.31, "RPBE": 0.46, "range": "4.00 eV, 152% of their mean size (0.32 eV without RPBE)", "signs": "differ, but only by RPBE's"}, "formation_energy_eV": {"reaction": "Mo(solid) + 12 CH4(g) + 4 NH3(g) → Mo((CH3)3CN)2(N(CH3)2)2* + 15 H2(g)", "rev-vdW-DF2": 7.3, "r²SCAN+rVV10": 8.46, "optB88-vdW": 6.81, "RPBE": 13.44, "range": "6.63 eV, 74% of their mean size (1.65 eV without RPBE)", "signs": "agree"}, "desorption": {"about": "Whole, by detailed balance with an ideal gas, assuming that every collision sticks with no barrier, on 15 sites a nm². It may react sooner. The adsorbate's atoms vibrate harmonically on a rigid slab, with imaginary modes and those under 50 cm⁻¹ raised to that, which understates the entropy of what is loosely bound.", "°C": [200, 300, 400], "rev-vdW-DF2_zero_point_change_on_adsorbing_eV": 0.07, "free_energy_of_adsorption_at_10_Pa_eV": {"rev-vdW-DF2": [-1.25, -0.84, -0.44], "r²SCAN+rVV10": [-1.56, -1.16, -0.76], "optB88-vdW": [-1.34, -0.94, -0.53]}, "log10_rate_constant_per_s": {"rev-vdW-DF2": [-9.7, -3.8, 0.3], "r²SCAN+rVV10": [-13.0, -6.6, -2.1], "optB88-vdW": [-10.7, -4.6, -0.4], "range": [3.3, 2.8, 2.4]}, "unbound_at_this_structure_or_too_weakly_bound_for_a_rate_in": ["RPBE"]}, "in_rev-vdW-DF2": {"bonded": "Mo to 2 Mo and 2 Si; N to 1 Mo; N to 1 Si (×2)", "bonds_to_the_slab_Å": {"Mo1–Mo(s)": [2.62, 2.96], "Mo1–Si(s)": [2.7, 2.86], "N15–Mo(s)": [2.03], "N29–Si(s)": [1.77], "N43–Si(s)": [1.84]}, "own_bonds_Å": {"C2–C6": 1.54, "C6–C7": 1.53, "C6–C11": 1.54, "Mo1–N15": 1.95, "C6–N15": 1.5, "C16–C20": 1.54, "C20–C21": 1.53, "C20–C25": 1.54, "Mo1–N29": 2.01, "C20–N29": 1.49, "Mo1–N34": 1.99, "C30–N34": 1.46, "N34–C35": 1.45, "Mo1–N43": 2.53, "C39–N43": 1.47, "N43–C44": 1.47}, "bader_charge_e": -1.66, "bader_charges_e": {"Mo1": 1.4, "C2": 0.0, "C6": 0.33, "C7": 0.02, "C11": 0.01, "N15": -1.08, "C16": 0.01, "C20": 0.36, "C21": 0.02, "C25": 0.02, "N29": -1.49, "C30": 0.32, "N34": -1.07, "C35": 0.34, "C39": 0.25, "N43": -1.35, "C44": 0.31}, "work_function_eV": {"clean": 4.7, "with_it": 3.88}, "d_band_centre_of_the_bonded_atoms_when_clean_eV": -0.28, "largest_move_of_a_slab_atom_Å": 0.31, "wavenumbers_cm-1": "62 65 69 92 104 106 117 126 131 141 144 154 164 178 188 192 199 202 210 219 234 237 255 256 262 265 269 273 290 294 304 315 318 322 338 356 363 387 397 405 420 459 490 505 510 513 530 585 624 773 777 883 885 892 894 896 901 921 925 934 950 993 1003 1005 1006 1011 1030 1051 1066 1097 1110 1123 1134 1139 1149 1180 1182 1187 1196 1200 1224 1321 1333 1336 1340 1341 1361 1367 1379 1387 1398 1401 1409 1410 1412 1416 1418 1422 1423 1424 1428 1432 1436 1438 1443 1445 1447 1450 1457 1464 1470 2744 2850 2861 2863 2882 2889 2894 2896 2932 2934 2938 2940 2956 2958 2960 2976 2994 2997 2998 3013 3015 3016 3019 3028 3030 3038 3050 3066 3069 3069", "poses_and_their_eV_above_it_on_the_structures_mesh": [["Mo to 2 Mo and 2 Si; N to 1 Mo; N to 1 Si (×2)", 0.0], ["Mo to 2 Mo and 2 Si; N to 1 Mo; N to 1 Si (×2)", 0.11], ["Mo to 1 Mo and 1 Si; N to 1 Mo (×3)", 0.53], ["Mo to 2 Mo and 2 Si; N to 1 Si (×2); N to 1 Mo (×2)", 0.66]], "structure_Å": "Mo1 0.00 0.00 1.83; C2 0.30 -3.56 3.03; H3 0.37 -3.96 4.06; H4 0.30 -4.42 2.35; H5 1.19 -2.96 2.82; C6 -0.96 -2.70 2.88; C7 -2.18 -3.61 2.77; H8 -2.20 -4.30 3.63; H9 -2.15 -4.23 1.86; H10 -3.13 -3.06 2.76; C11 -1.12 -1.87 4.17; H12 -1.17 -2.54 5.04; H13 -2.03 -1.27 4.16; H14 -0.25 -1.20 4.33; N15 -0.81 -1.77 1.71; C16 3.68 -2.19 2.77; H17 3.04 -3.02 3.09; H18 3.97 -2.37 1.72; H19 4.60 -2.22 3.38; C20 2.99 -0.82 2.93; C21 2.46 -0.71 4.36; H22 1.75 -1.52 4.58; H23 3.30 -0.79 5.07; H24 1.96 0.25 4.53; C25 4.06 0.27 2.72; H26 4.86 0.17 3.47; H27 3.64 1.27 2.78; H28 4.53 0.15 1.72; N29 1.91 -0.63 1.92; C30 1.17 2.49 3.10; H31 0.69 3.48 3.03; H32 1.79 2.36 2.20; H33 1.82 2.49 3.99; N34 0.16 1.44 3.20; C35 -0.60 1.57 4.42; H36 -1.45 0.88 4.45; H37 0.03 1.37 5.31; H38 -0.98 2.61 4.54; C39 -2.75 2.07 2.05; H40 -3.74 2.34 1.64; H41 -1.93 2.70 1.62; H42 -2.76 2.32 3.12; N43 -2.45 0.64 1.84; C44 -3.51 -0.15 2.46; H45 -3.54 0.02 3.55; H46 -4.50 0.13 2.05; H47 -3.35 -1.21 2.26; Mo(s) -0.79 -1.86 -0.32; Mo(s) 0.31 1.13 -0.51; Si(s) -2.21 0.33 0.05; Si(s) 1.96 -0.84 0.17"}, "run_times": ["a search for a fragment's poses with the learned potential PET-MAD (155 atoms): 1,518 s on 16 vCPUs (AMD EPYC).", "relaxations with a learned potential, and not DFT (155 atoms): 28 s on one shared H100.", "rev-vdW-DF2 relaxation of a slab, 6 runs (108 to 155 atoms): 55 to 1,322 s each on 16 vCPUs (AMD EPYC, Intel Xeon).", "rev-vdW-DF2 single point on a slab, with a search for lower electronic states, 3 runs (108 to 155 atoms): 47 to 433 s each on 16 vCPUs (AMD EPYC).", "r²SCAN+rVV10 single point on a slab, with a search for lower electronic states, 2 runs (108 to 155 atoms): 133 to 509 s each on 16 vCPUs (AMD EPYC, Intel Xeon).", "optB88-vdW single point on a slab, with a search for lower electronic states, 2 runs (108 to 155 atoms): 56 to 98 s each on 16 vCPUs (AMD EPYC, Intel Xeon).", "RPBE single point on a slab, with a search for lower electronic states, 2 runs (108 to 155 atoms): 42 to 67 s each on 16 vCPUs (AMD EPYC).", "rev-vdW-DF2 force constants of an adsorbate by finite differences in the DFT code, 8 runs (155 atoms): 1,404 to 3,130 s each on 16 vCPUs (AMD EPYC, Intel Xeon)."]}